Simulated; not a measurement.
{"formula": "MoPd2Au", "space_group": "R3m", "property": "relaxed structure and formation energy", "method": {"name": "r²SCAN", "program": "dft", "known_error": "On alloys and other crystals with few anions or none in our tests, it missed measured formation enthalpies by 0.05 eV per atom and volumes by 1.5% on average. Its competing phases and elements may have used any of our builds. Put on one zero, their energies agreed within 0.13 meV per atom in nine of ten, but about one magnetic run in fifty ended in another state."}, "notes": ["A learned potential took the relaxation's first steps, and DFT finished it. No distortion of lower symmetry was looked for, except any that an order of spins or orbitals brings, so the crystal may be unstable against one.", "The values with spin–orbit coupling rest on a further run, with no atom moved. All the others leave it out.", "The hull is built from a list of measured and predicted phases of these elements, in the same method. Most of those were relaxed by a learned potential and then loosely by DFT, which in a few left the potential's cell as it was.", "In our tests the cohesive energies of 22 transition metals missed by 0.4 eV per atom on average, and a compound carries its elements' errors in proportion.", "The states at the Fermi level are averaged over about 0.1 eV.", "A label such as Pd1 counts that element's sites, in the structure's order.", "The formation energy is relative to bcc Mo, fcc Pd (ferromagnetic in r²SCAN, unlike the real metal; the moments lower that metal by about 10 meV per Pd atom) and fcc Au.", "Our list of phases has no other structure of this formula, so none was compared."], "structure": {"cell": {"a": 2.82, "c": 27.311}, "sites": [["Mo", "3a", 0, 0, 0], ["Pd", "3a", 0, 0, 0.2547], ["Pd", "3a", 0, 0, 0.4121], ["Au", "3a", 0, 0, 0.8333]], "relaxed_in": "r²SCAN", "before_relaxation": {"source": "a calculated one from the Alexandria database", "space_group": "R3m", "cell": {"a": 2.844, "c": 27.576}, "sites": [["Mo", "3a", 0, 0, 0], ["Pd", "3a", 0, 0, 0.2549], ["Pd", "3a", 0, 0, 0.4119], ["Au", "3a", 0, 0, 0.8333]]}}, "values": {"formation_energy_eV_per_atom": -0.046, "energy_above_hull_meV_per_atom": 39, "cohesive_energy_eV_per_atom": 4.36, "band_gap_eV": 0.0, "states_at_fermi_level_per_eV_per_atom": 0.79, "unenhanced_sommerfeld_coefficient_mJ_per_K2_per_mol_of_atoms": 1.86, "density_g_per_cm3": 13.39, "volume_Å3_per_atom": 15.68, "magnetic_order": "none", "formation_energy_with_spin_orbit_eV_per_atom": -0.048, "band_gap_with_spin_orbit_eV": 0.0, "states_at_fermi_level_with_spin_orbit_per_eV_per_atom": 0.76, "dimensions_of_bonding": 3, "is_polar": true, "nearest_neighbours_Å": {"Mo–Pd": 2.69, "Au–Au": 2.82}, "neighbours": {"Mo": "6 Pd (3 at 2.69 and 3 at 2.70 Å) and 6 Mo at 2.82 Å [anticuboctahedron]", "Pd1": "3 Mo at 2.69 Å, 6 Pd at 2.82 Å and 3 Au at 2.91 Å [anticuboctahedron]", "Pd2": "3 Mo at 2.70 Å, 6 Pd at 2.82 Å and 3 Au at 2.90 Å [cuboctahedron]", "Au": "6 Au at 2.82 Å and 6 Pd (3 at 2.90 and 3 at 2.91 Å) [cuboctahedron]"}, "lowest_mixture_of_other_formulas": [{"formula": "PdAu", "space_group": "I4_1/amd", "share_of_atoms": 0.5, "formation_energy_eV_per_atom": -0.111, "structure_is_from": "our own calculations"}, {"formula": "MoPd2", "space_group": "Immm", "share_of_atoms": 0.375, "formation_energy_eV_per_atom": -0.079, "structure_is_from": "the Materials Project"}, {"formula": "Mo", "share_of_atoms": 0.125}], "energy_above_that_mixture_meV_per_atom": 39}, "notes_on_the_results": {"notes": ["No lower state came from starting with parallel or opposed spins."]}, "run_times": {"relaxation_and_ground_state": ["The learned potential PET-MAD, first guess at the structure, which DFT may not use (4 atoms): 12 s on 4 vCPUs (AMD EPYC).", "r²SCAN single point, 12 runs: from 5 s (4 atoms, 128 k-points, spin-polarised) to 41 s (8 atoms, 361 k-points, spin-polarised, light settings) on 4 vCPUs (Intel Xeon), summing to 3.5 min.", "r²SCAN single point, 3 runs (8 atoms, 392 k-points, spin-polarised, light settings): 9 to 18 s each on 16 vCPUs, summing to 40 s.", "r²SCAN relaxation (4 atoms, 675 k-points, 5 steps): 19 s on 4 vCPUs (Intel Xeon).", "r²SCAN relaxation (4 atoms, 3,456 k-points, 4 steps): 11 s on 16 vCPUs (AMD EPYC).", "r²SCAN single point with band energies (4 atoms, 784 k-points, bands at 338 k-points): 39 s on 4 vCPUs (Intel Xeon).", "r²SCAN single point with density of states (4 atoms, 2,646 k-points): 54 s on 4 vCPUs (Intel Xeon).", "r²SCAN+SOC single point with density of states (4 atoms, 2,646 k-points): 56 s on 16 vCPUs (Intel Xeon).", "Together these used 51 vCPU-minutes."]}}